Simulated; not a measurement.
{"formula": "SrTiO3", "space_group": "P4mm", "property": "point defect", "of": {"defect": "interstitial Sr"}, "method": {"name": "r²SCAN supercell at one k-point, searched from several starting structures in PBEsol, corrected for its size, and set against HSE06's band edges", "program": "VASP 6.6.1, with our DFT code for the band edges and the permittivity, and pydefect 0.10.1 for the correction", "known_error": "This sort of defect wasn't checked systematically, but donors' levels deeper than 0.1 eV were 0.4 eV from measured ones on average, and anion vacancies' 0.6 eV; formation energies were 0.5 eV off for Schottky and Frenkel pairs, nearly all in halides, and a like calculation of neutral oxygen vacancies was 0.8 eV off."}, "notes": ["O₂ is taken as no richer than at 1000 K and 1 bar, and all else is at 0 K.", "Only its likeliest places were calculated, so a lower one may have been missed. Only the nearest neighbours are listed, so longer bonds may be left out. In such a compound of Ti, HSE06's gap may be too wide as well as too narrow, and the levels' depths err with it. The edges' error also passes into the formation energies of charged states, and of those with a shallow or localised carrier.", "The remaining notes are on the crystal's structure and ground state.", "The gap in r²SCAN is typically 20 to 30% too narrow, by our tests."], "caution": "Some of these results are doubtful; see the notes after them.", "values": {"host_band_gap_eV": 3.36, "stable_charges": [2, 1, 0], "further_charges_may_be_stable": true, "transition_levels": [{"charges": "+2/+1", "above_valence_band_eV": 3.35, "below_conduction_band_eV": 0.0, "kind": "shallow donor"}, {"charges": "+1/0", "above_valence_band_eV": 3.36, "below_conduction_band_eV": 0.0, "kind": "shallow donor"}], "formation_energy_with_fermi_level_at_valence_band_top_eV": {"+2": 0.05, "+1": 3.4, "0": 6.76}, "formation_energy_with_fermi_level_in_mid_gap_eV": 3.41, "growth_for_these_energies": {"favours_the_defect": "most", "chemical_potentials_from_elements_at_0_K_eV": {"Sr": -0.82}, "in_equilibrium_with": ["solid Sr₄Ti₃O₁₀ from the Materials Project", "solid Ti₂O from the Materials Project"]}, "opposite_growth": {"chemical_potentials_from_elements_at_0_K_eV": {"Sr": -6.19}, "in_equilibrium_with": ["O₂ gas at 1000 K and 1 bar", "solid TiO₂ from the Materials Project"], "adds_to_formation_energy_eV": 5.36}}, "structure": {"cell": {"a": 3.904, "c": 3.922}, "sites": [["Sr", "1a", 0, 0, 0], ["Ti", "1b", 0.5, 0.5, 0.4965], ["O", "1b", 0.5, 0.5, 0.0161], ["O", "2c", 0.5, 0, 0.516]], "relaxed_in": "r²SCAN", "starting_structure": "a calculated one from the Open Quantum Materials Database"}, "ground_state": {"method": "r²SCAN", "program": "our DFT code", "energy_above_hull_meV_per_atom": 0, "magnetic_order": "none"}, "notes_on_the_results": {"notes": ["By its imaginary polar vibration the perfect crystal would distort at 0 K, and these numbers are for the undistorted form.", "Charges from +2 to 0 were calculated, in a supercell of 60 atoms whose images lie 9.6 Å apart. There, at one mean-value k-point, away from Γ, VASP relaxed six defect structures with PBEsol, and then, with r²SCAN, the best at each charge that the defect held. A relaxation stops, often at its first step in the second functional, once it is predicted to gain under 4 meV more in the first or 8 meV in the second, and that gain is counted. One that runs out of steps may have up to 50 meV left. The size correction (after Kumagai and Oba) uses a static permittivity taken as 109 to over 200 by axis. In our DFT code's perturbation theory with r²SCAN a polar vibration is imaginary, at 51i cm⁻¹, so the crystal has no static permittivity of its own, and that vibration is taken as real and very soft.", "Aligned by the mean electrostatic potential, HSE06's valence-band top lies 0.70 eV below r²SCAN's, and its conduction-band bottom 0.41 eV above r²SCAN's, whose gap is 2.25 eV with the supercell's settings. Unless it is said below, a deep level stays put while those edges move, so its depth changes by that edge's shift.", "The level (+2/+1) is shallow: no deeper state of its electron was found by a search that began in PBEsol, and a hydrogen-like model with a calculated band mass of 0.63 free-electron masses binds it by under 0.01 eV. The level (+1/0) is shallow: no deeper state of its electron was found by a search that began in PBEsol, and a hydrogen-like model with a calculated band mass of 0.63 free-electron masses binds it by under 0.01 eV.", "At a charge of +2, it has 6 O at 2.26 to 2.73 Å and 1 Sr at 2.46 Å, and one Sr atom has moved 1.2 Å away from it.", "From its element at 0 K, whatever else that would form, it costs 0.82 eV less.", "No run was made at a negative charge, since the search stops where PBEsol shows no level of the defect's own for more electrons, so such a state isn't ruled out."]}, "run_times": {"this_property": ["Our DFT code, r²SCAN single point, 2 runs (5 atoms): 5 s (128 k-points) and 13 s (588 k-points) on 4 vCPUs.", "Our DFT code, HSE06 single point with band energies (5 atoms, 128 k-points, bands at 2 k-points): 11 s on 16 vCPUs (AMD EPYC).", "Our DFT code, r²SCAN single point with band energies (5 atoms, 384 k-points, bands at 4 k-points): 6 s on 4 vCPUs (AMD EPYC).", "Our DFT code, r²SCAN DFPT Γ-point phonons, permittivity and Born charges with their ground state (5 atoms, 250 k-points, further k-points of its own for the field's response): 21 s on 4 vCPUs (AMD EPYC).", "pydefect, finite-size charge corrections, 6 runs: 2 to 3 s each on 4 vCPUs (AMD EPYC), summing to 17 s.", "Its runs, timed or not, include those on the perfect crystal, and any on an element, but not those behind its hull of competing phases."]}}